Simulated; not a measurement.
{"formula": "Rh2CuZn3", "space_group": "Cmmm", "property": "orbital make-up of the electronic states", "method": {"name": "r²SCAN, with Löwdin's projections of the states", "program": "our DFT code", "known_error": "In our tests on 61 crystals, our DFT code and VASP agreed within 0.05 eV on a centre and 1 point on a share nine times in ten, but another choice of orbitals often changes a share by 10 to 60% of itself, and typically moves a centre by 0.1 eV, or by 0.3 for an early metal's d and 0.7 for a metal's p."}, "notes": ["Our DFT code projects the states on free atoms' orbitals, made orthogonal by Löwdin's method, and our own script averages over energy, so counts and shares are approximate.", "A shell's centre is the mean energy of the middle 80% of its filled states, over all its element's atoms, and its marks are the means around their 10% and 90% points. Its count includes its share of the bonds, so a formally empty shell has one too.", "In our tests against measurement (in arXiv:1505.05245 and arXiv:2007.11150), r²SCAN put the d states of Zn and Cd 1.6 to 3.2 eV too high.", "Energies are from the Fermi level, and states are counted down to −12 eV, or −17 for Zn 3d. A shell may have gaps between its marks, so its centre is a mean and needn't be a level. Weight in a distant band can pull a mark far out, and the centre too.", "Densities of states are of both spins, and are converged to about 5%, except beside narrow peaks and in dips. Those at the Fermi level are averaged over about 0.1 eV, so beside a steep edge they take in its tail."], "caution": "Some of these results are doubtful; see the notes after them.", "structure": {"cell": {"a": 4.093, "b": 12.336, "c": 3.104}, "sites": [["Rh", "4i", 0, 0.3398, 0], ["Cu", "2a", 0, 0, 0], ["Zn", "2c", 0.5, 0, 0.5], ["Zn", "4j", 0, 0.169, 0.5]], "relaxed_in": "r²SCAN", "starting_structure": "a calculated one from the Alexandria database"}, "values": {"filled_shells": {"Rh 4d": {"electrons_per_atom": 8.8, "centre_eV": -2.39, "lower_mark_eV": -5.2, "upper_mark_eV": -1.0}, "Cu 3d": {"electrons_per_atom": 9.8, "centre_eV": -3.24, "lower_mark_eV": -4.4, "upper_mark_eV": -2.2}, "Zn 3d": {"electrons_per_atom": 10.0, "centre_eV": -7.28, "lower_mark_eV": -7.7, "upper_mark_eV": -6.4}}, "states_at_the_fermi_level_per_eV_per_atom": 0.17, "mean_states_per_eV_per_atom_in_ranges_from_the_fermi_level": {"−1.5 to 0 eV": 0.64, "−0.3 to 0 eV": 0.16, "0 to 0.3 eV": 0.2, "0 to 1.5 eV": 0.33}, "shares_at_the_fermi_level_percent": {"Rh 4d": 47, "Zn 3d": 3, "Cu 3d": 2, "the rest": 48}, "states_at_the_fermi_level_per_eV_per_atom_of_its_element": {"Rh 4d": 0.24, "Cu 3d": 0.023, "Zn 3d": 0.008}}, "ground_state": {"method": "r²SCAN", "program": "our DFT code", "energy_above_hull_meV_per_atom": 0, "magnetic_order": "none"}, "notes_on_the_results": {"notes": ["Within 1.5 eV of the Fermi level the density of states, per eV and atom and averaged over about 0.1 eV, is highest (1.27) at the lower end of that range. Within 1.5 eV of the Fermi level it is lowest (0.16) at −0.10 eV.", "The rest of the states lies in shells that aren't named, such as most elements' outer s, or in no orbital, as between the atoms. At the Fermi level it is so large that the named shells are a poor description. Most metals' empty p shells aren't projected on, so their neighbours' counts and shares take in part of that weight."]}, "run_times": {"this_property": ["Our DFT code, r²SCAN single point with density of states (6 atoms, 891 k-points, 6,069-point k-mesh for the density of states): 20 s on 16 vCPUs (AMD EPYC)."]}}